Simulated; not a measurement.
{"series": "A film of tetragonal (P4mm) PbTiO₃ (001), 11 cation planes thick, at the polar bulk's lattice, between Ru(0001) electrodes", "what_changes": "the film's endings", "about": "These values are gathered from the members' own records, and the series may have further members that aren't given here. A pair of members is compared in the methods that have both. The methods disagree on it if two put it in opposite orders, each by more than any stated margin, and it's otherwise too close to tell if one is within that margin. Signs are counted likewise. A percentage is null where the mean size is within the margin. Agreement between methods doesn't show that they're right.", "quantities": [{"quantity": "the electron barrier at the top electrode, with the polarisation pointing towards it, with HSE06's band edges, in eV", "methods_and_checks": ["Each is a shorted, periodic stack at 0 K, relaxed in r²SCAN+rVV10 in VASP from one domain, with interfaces that the learned potential PET-MAD proposed. The other methods are single points on that structure. The electrodes are strained onto the film, by amounts and in cells that can differ between members. An alloy is one ordered arrangement. A stack with an electrode of pure Fe, Co or Ni has collinear spin, and any other has no spin, even if it's magnetic. A barrier is the distance from the Fermi level to the film's band edge, extrapolated to its outermost cations along the straight line of the electrostatic potential at its middle's atoms, whose slope is the field. In a polar (001) fluorite that line is fitted with a tail from each face, which falls to 31% a plane, so its field is the one that the middle would have without the faces' distortions. The values with HSE06's edges are r²SCAN+rVV10's, moved by HSE06's shift of the edge in the film's bulk, so for one bulk their changes are r²SCAN+rVV10's own. These ideal interfaces miss our marks against measured ones, which are rough, oxidised and full of defects. Our 52 barriers with HSE06's edges are a mean of 0.6 eV (28%) off, counting three that we couldn't calculate as wholly wrong, and their changes between electrodes 0.47 eV (94%), with 71% of signs right. In GaN the Fermi level always came out too near the valence band, by up to 1.2 eV. In our own tests, HSE06 in the whole stack differed from its edges alone by a mean of 0.15 eV, and by up to 0.7 (25%). An electrode twice as thick moved two stacks' barriers by up to 0.07 eV (3%), and Quantum ESPRESSO matched VASP's PBEsol barriers to a mean of 0.01 eV (under 1%). Faces of nearly the same energy can have very different barriers, and the search can miss a lower one. Between HfO₂, Hf₀.₅Zr₀.₅O₂ and ZrO₂ on one electrode, beyond the usual shift between those films, 30% of the barriers differed by over 0.25 eV (14% of their mean), and the worst by 2.5 eV, which can reverse the change on switching. So such a difference may come from the face that was found, and not from the film or electrode."], "members": [{"member": "ending in PbO", "note": "It has doubts on the k-mesh and a band edge that may pin a lower method. ", "HSE06's edges on r²SCAN+rVV10's line-up": 1.55}, {"member": "ending in TiO₂", "note": "It has doubts on carriers that may spill into the film in r²SCAN+rVV10 and a barrier that electrons in the film probably pin.", "HSE06's edges on r²SCAN+rVV10's line-up": 0.59}]}, {"quantity": "the electron barrier at the top electrode, with the polarisation pointing towards it, in eV", "methods_and_checks": ["Each is a shorted, periodic stack at 0 K, relaxed in r²SCAN+rVV10 in VASP from one domain, with interfaces that the learned potential PET-MAD proposed. The other methods are single points on that structure. The electrodes are strained onto the film, by amounts and in cells that can differ between members. An alloy is one ordered arrangement. A stack with an electrode of pure Fe, Co or Ni has collinear spin, and any other has no spin, even if it's magnetic. A barrier is the distance from the Fermi level to the film's band edge, extrapolated to its outermost cations along the straight line of the electrostatic potential at its middle's atoms, whose slope is the field. In a polar (001) fluorite that line is fitted with a tail from each face, which falls to 31% a plane, so its field is the one that the middle would have without the faces' distortions. These ideal interfaces miss our marks against measured ones, which are rough, oxidised and full of defects. Our 52 barriers with HSE06's edges are a mean of 0.6 eV (28%) off, counting three that we couldn't calculate as wholly wrong, and their changes between electrodes 0.47 eV (94%), with 71% of signs right. In GaN the Fermi level always came out too near the valence band, by up to 1.2 eV. In our own tests, HSE06 in the whole stack differed from its edges alone by a mean of 0.15 eV, and by up to 0.7 (25%). An electrode twice as thick moved two stacks' barriers by up to 0.07 eV (3%), and Quantum ESPRESSO matched VASP's PBEsol barriers to a mean of 0.01 eV (under 1%). Faces of nearly the same energy can have very different barriers, and the search can miss a lower one. Between HfO₂, Hf₀.₅Zr₀.₅O₂ and ZrO₂ on one electrode, beyond the usual shift between those films, 30% of the barriers differed by over 0.25 eV (14% of their mean), and the worst by 2.5 eV, which can reverse the change on switching. So such a difference may come from the face that was found, and not from the film or electrode."], "members": [{"member": "ending in PbO", "note": "It has doubts on the k-mesh and a band edge that may pin a lower method. ", "r²SCAN+rVV10": 1.03, "PBEsol": 0.87, "LDA": 0.8, "RPBE": 0.89, "TASK": 1.15}, {"member": "ending in TiO₂", "note": "It has doubts on carriers that may spill into the film in r²SCAN+rVV10 and a barrier that electrons in the film probably pin.", "r²SCAN+rVV10": 0.07, "PBEsol": 0.02, "LDA": 0.01, "RPBE": 0.03, "TASK": 0.11}], "agreement": {"margin": 0.05, "all methods": {"on_each_member's_sign": {"agree": 1, "disagree": 0, "too_close_to_tell": 1}, "on_each_pair's_order": {"agree": 1, "disagree": 0}}, "PBEsol against r²SCAN+rVV10": {"on_each_member's_sign": {"agree": 1, "disagree": 0, "too_close_to_tell": 1}, "on_each_pair's_order": {"agree": 1, "disagree": 0}, "mean_difference": -0.105, "mean_absolute_difference_as_percent_of_the_mean_size": 19.1, "mean_absolute_difference_in_changes_between_members_as_percent_of_their_mean_size": 11.5}, "LDA against r²SCAN+rVV10": {"on_each_member's_sign": {"agree": 1, "disagree": 0, "too_close_to_tell": 1}, "on_each_pair's_order": {"agree": 1, "disagree": 0}, "mean_difference": -0.145, "mean_absolute_difference_as_percent_of_the_mean_size": 26.4, "mean_absolute_difference_in_changes_between_members_as_percent_of_their_mean_size": 17.7}, "RPBE against r²SCAN+rVV10": {"on_each_member's_sign": {"agree": 1, "disagree": 0, "too_close_to_tell": 1}, "on_each_pair's_order": {"agree": 1, "disagree": 0}, "mean_difference": -0.09, "mean_absolute_difference_as_percent_of_the_mean_size": 16.4, "mean_absolute_difference_in_changes_between_members_as_percent_of_their_mean_size": 10.4}, "TASK against r²SCAN+rVV10": {"on_each_member's_sign": {"agree": 2, "disagree": 0}, "on_each_pair's_order": {"agree": 1, "disagree": 0}, "mean_difference": 0.08, "mean_absolute_difference_as_percent_of_the_mean_size": 14.5, "mean_absolute_difference_in_changes_between_members_as_percent_of_their_mean_size": 8.3}}}, {"quantity": "the electron barrier at the top electrode, with the polarisation pointing away from it, with HSE06's band edges, in eV", "methods_and_checks": ["Each is a shorted, periodic stack at 0 K, relaxed in r²SCAN+rVV10 in VASP from one domain, with interfaces that the learned potential PET-MAD proposed. The other methods are single points on that structure. The electrodes are strained onto the film, by amounts and in cells that can differ between members. An alloy is one ordered arrangement. A stack with an electrode of pure Fe, Co or Ni has collinear spin, and any other has no spin, even if it's magnetic. A barrier is the distance from the Fermi level to the film's band edge, extrapolated to its outermost cations along the straight line of the electrostatic potential at its middle's atoms, whose slope is the field. In a polar (001) fluorite that line is fitted with a tail from each face, which falls to 31% a plane, so its field is the one that the middle would have without the faces' distortions. The values with HSE06's edges are r²SCAN+rVV10's, moved by HSE06's shift of the edge in the film's bulk, so for one bulk their changes are r²SCAN+rVV10's own. These ideal interfaces miss our marks against measured ones, which are rough, oxidised and full of defects. Our 52 barriers with HSE06's edges are a mean of 0.6 eV (28%) off, counting three that we couldn't calculate as wholly wrong, and their changes between electrodes 0.47 eV (94%), with 71% of signs right. In GaN the Fermi level always came out too near the valence band, by up to 1.2 eV. In our own tests, HSE06 in the whole stack differed from its edges alone by a mean of 0.15 eV, and by up to 0.7 (25%). An electrode twice as thick moved two stacks' barriers by up to 0.07 eV (3%), and Quantum ESPRESSO matched VASP's PBEsol barriers to a mean of 0.01 eV (under 1%). Faces of nearly the same energy can have very different barriers, and the search can miss a lower one. Between HfO₂, Hf₀.₅Zr₀.₅O₂ and ZrO₂ on one electrode, beyond the usual shift between those films, 30% of the barriers differed by over 0.25 eV (14% of their mean), and the worst by 2.5 eV, which can reverse the change on switching. So such a difference may come from the face that was found, and not from the film or electrode."], "members": [{"member": "ending in PbO", "note": "It has doubts on the k-mesh and a band edge that may pin a lower method. ", "HSE06's edges on r²SCAN+rVV10's line-up": 0.86}, {"member": "ending in TiO₂", "note": "It has doubts on carriers that may spill into the film in r²SCAN+rVV10 and a barrier that electrons in the film probably pin.", "HSE06's edges on r²SCAN+rVV10's line-up": 0.77}]}, {"quantity": "the electron barrier at the top electrode, with the polarisation pointing away from it, in eV", "methods_and_checks": ["Each is a shorted, periodic stack at 0 K, relaxed in r²SCAN+rVV10 in VASP from one domain, with interfaces that the learned potential PET-MAD proposed. The other methods are single points on that structure. The electrodes are strained onto the film, by amounts and in cells that can differ between members. An alloy is one ordered arrangement. A stack with an electrode of pure Fe, Co or Ni has collinear spin, and any other has no spin, even if it's magnetic. A barrier is the distance from the Fermi level to the film's band edge, extrapolated to its outermost cations along the straight line of the electrostatic potential at its middle's atoms, whose slope is the field. In a polar (001) fluorite that line is fitted with a tail from each face, which falls to 31% a plane, so its field is the one that the middle would have without the faces' distortions. These ideal interfaces miss our marks against measured ones, which are rough, oxidised and full of defects. Our 52 barriers with HSE06's edges are a mean of 0.6 eV (28%) off, counting three that we couldn't calculate as wholly wrong, and their changes between electrodes 0.47 eV (94%), with 71% of signs right. In GaN the Fermi level always came out too near the valence band, by up to 1.2 eV. In our own tests, HSE06 in the whole stack differed from its edges alone by a mean of 0.15 eV, and by up to 0.7 (25%). An electrode twice as thick moved two stacks' barriers by up to 0.07 eV (3%), and Quantum ESPRESSO matched VASP's PBEsol barriers to a mean of 0.01 eV (under 1%). Faces of nearly the same energy can have very different barriers, and the search can miss a lower one. Between HfO₂, Hf₀.₅Zr₀.₅O₂ and ZrO₂ on one electrode, beyond the usual shift between those films, 30% of the barriers differed by over 0.25 eV (14% of their mean), and the worst by 2.5 eV, which can reverse the change on switching. So such a difference may come from the face that was found, and not from the film or electrode."], "members": [{"member": "ending in PbO", "note": "It has doubts on the k-mesh and a band edge that may pin a lower method. ", "r²SCAN+rVV10": 0.34, "PBEsol": 0.26, "LDA": 0.21, "RPBE": 0.28, "TASK": 0.44}, {"member": "ending in TiO₂", "note": "It has doubts on carriers that may spill into the film in r²SCAN+rVV10 and a barrier that electrons in the film probably pin.", "r²SCAN+rVV10": 0.25, "PBEsol": 0.15, "LDA": 0.13, "RPBE": 0.18, "TASK": 0.36}], "agreement": {"margin": 0.05, "all methods": {"on_each_member's_sign": {"agree": 2, "disagree": 0}, "on_each_pair's_order": {"agree": 1, "disagree": 0}}, "PBEsol against r²SCAN+rVV10": {"on_each_member's_sign": {"agree": 2, "disagree": 0}, "on_each_pair's_order": {"agree": 1, "disagree": 0}, "mean_difference": -0.09, "mean_absolute_difference_as_percent_of_the_mean_size": 30.5, "mean_absolute_difference_in_changes_between_members_as_percent_of_their_mean_size": 22.2}, "LDA against r²SCAN+rVV10": {"on_each_member's_sign": {"agree": 2, "disagree": 0}, "on_each_pair's_order": {"agree": 1, "disagree": 0}, "mean_difference": -0.125, "mean_absolute_difference_as_percent_of_the_mean_size": 42.4, "mean_absolute_difference_in_changes_between_members_as_percent_of_their_mean_size": 11.1}, "RPBE against r²SCAN+rVV10": {"on_each_member's_sign": {"agree": 2, "disagree": 0}, "on_each_pair's_order": {"agree": 1, "disagree": 0}, "mean_difference": -0.065, "mean_absolute_difference_as_percent_of_the_mean_size": 22.0, "mean_absolute_difference_in_changes_between_members_as_percent_of_their_mean_size": 11.1}, "TASK against r²SCAN+rVV10": {"on_each_member's_sign": {"agree": 2, "disagree": 0}, "on_each_pair's_order": {"agree": 1, "disagree": 0}, "mean_difference": 0.105, "mean_absolute_difference_as_percent_of_the_mean_size": 35.6, "mean_absolute_difference_in_changes_between_members_as_percent_of_their_mean_size": 11.1}}}, {"quantity": "the upward polarisation in the film's middle, as a share of the bulk's at the same strain, after relaxing from the upward state", "methods_and_checks": ["Each is a shorted, periodic stack at 0 K, relaxed in r²SCAN+rVV10 in VASP from one domain, with interfaces that the learned potential PET-MAD proposed. The other methods are single points on that structure. The electrodes are strained onto the film, by amounts and in cells that can differ between members. An alloy is one ordered arrangement. A stack with an electrode of pure Fe, Co or Ni has collinear spin, and any other has no spin, even if it's magnetic. The barriers' changes on switching also miss our mark. Eight are a mean of 0.7 eV (130%) from measured ones, which is worse than guessing no change. SrRuO₃'s screening length on BaTiO₃ is 2.1 and 3.4 times two measured ones. An electrode twice as thick moved two stacks' changes by 0.05 eV (14 and 10%). Faces of nearly the same energy can have very different barriers, and the search can miss a lower one. Between HfO₂, Hf₀.₅Zr₀.₅O₂ and ZrO₂ on one electrode, beyond the usual shift between those films, 30% of the barriers differed by over 0.25 eV (14% of their mean), and the worst by 2.5 eV, which can reverse the change on switching. So such a difference may come from the face that was found, and not from the film or electrode."], "members": [{"member": "ending in PbO", "note": "It has doubts on the k-mesh and a band edge that may pin a lower method. ", "r²SCAN+rVV10": 1.13}, {"member": "ending in TiO₂", "note": "It has doubts on carriers that may spill into the film in r²SCAN+rVV10 and a barrier that electrons in the film probably pin.", "r²SCAN+rVV10": 0.97}]}, {"quantity": "the top electrode's electron barrier with the polarisation pointing away from it, less that with it pointing towards it, in eV", "methods_and_checks": ["Each is a shorted, periodic stack at 0 K, relaxed in r²SCAN+rVV10 in VASP from one domain, with interfaces that the learned potential PET-MAD proposed. The other methods are single points on that structure. The electrodes are strained onto the film, by amounts and in cells that can differ between members. An alloy is one ordered arrangement. A stack with an electrode of pure Fe, Co or Ni has collinear spin, and any other has no spin, even if it's magnetic. A barrier is the distance from the Fermi level to the film's band edge, extrapolated to its outermost cations along the straight line of the electrostatic potential at its middle's atoms, whose slope is the field. In a polar (001) fluorite that line is fitted with a tail from each face, which falls to 31% a plane, so its field is the one that the middle would have without the faces' distortions. A cubic electrode on a perovskite starts from one registry in both polarities, and otherwise each polarity has its own lowest interfaces. A change in their bonding can outweigh the imperfect screening, and reverse the sign. The barriers' changes on switching also miss our mark. Eight are a mean of 0.7 eV (130%) from measured ones, which is worse than guessing no change. SrRuO₃'s screening length on BaTiO₃ is 2.1 and 3.4 times two measured ones. An electrode twice as thick moved two stacks' changes by 0.05 eV (14 and 10%). Faces of nearly the same energy can have very different barriers, and the search can miss a lower one. Between HfO₂, Hf₀.₅Zr₀.₅O₂ and ZrO₂ on one electrode, beyond the usual shift between those films, 30% of the barriers differed by over 0.25 eV (14% of their mean), and the worst by 2.5 eV, which can reverse the change on switching. So such a difference may come from the face that was found, and not from the film or electrode."], "members": [{"member": "ending in PbO", "note": "It has doubts on the k-mesh and a band edge that may pin a lower method. ", "r²SCAN+rVV10": -0.69, "PBEsol": -0.6, "LDA": -0.59, "RPBE": -0.61, "TASK": -0.71}, {"member": "ending in TiO₂", "note": "It has doubts on carriers that may spill into the film in r²SCAN+rVV10 and a barrier that electrons in the film probably pin.", "r²SCAN+rVV10": 0.18, "PBEsol": 0.13, "LDA": 0.12, "RPBE": 0.15, "TASK": 0.25}], "agreement": {"margin": 0.05, "all methods": {"on_each_member's_sign": {"agree": 2, "disagree": 0}, "on_each_pair's_order": {"agree": 1, "disagree": 0}}, "PBEsol against r²SCAN+rVV10": {"on_each_member's_sign": {"agree": 2, "disagree": 0}, "on_each_pair's_order": {"agree": 1, "disagree": 0}, "mean_difference": 0.02, "mean_absolute_difference_as_percent_of_the_mean_size": 16.1, "mean_absolute_difference_in_changes_between_members_as_percent_of_their_mean_size": 16.1}, "LDA against r²SCAN+rVV10": {"on_each_member's_sign": {"agree": 2, "disagree": 0}, "on_each_pair's_order": {"agree": 1, "disagree": 0}, "mean_difference": 0.02, "mean_absolute_difference_as_percent_of_the_mean_size": 18.4, "mean_absolute_difference_in_changes_between_members_as_percent_of_their_mean_size": 18.4}, "RPBE against r²SCAN+rVV10": {"on_each_member's_sign": {"agree": 2, "disagree": 0}, "on_each_pair's_order": {"agree": 1, "disagree": 0}, "mean_difference": 0.025, "mean_absolute_difference_as_percent_of_the_mean_size": 12.6, "mean_absolute_difference_in_changes_between_members_as_percent_of_their_mean_size": 12.6}, "TASK against r²SCAN+rVV10": {"on_each_member's_sign": {"agree": 2, "disagree": 0}, "on_each_pair's_order": {"agree": 1, "disagree": 0}, "mean_difference": 0.025, "mean_absolute_difference_as_percent_of_the_mean_size": 10.3, "mean_absolute_difference_in_changes_between_members_as_percent_of_their_mean_size": 10.3}}}, {"quantity": "the top electrode's effective screening length, in Å", "methods_and_checks": ["Each is a shorted, periodic stack at 0 K, relaxed in r²SCAN+rVV10 in VASP from one domain, with interfaces that the learned potential PET-MAD proposed. The other methods are single points on that structure. The electrodes are strained onto the film, by amounts and in cells that can differ between members. An alloy is one ordered arrangement. A stack with an electrode of pure Fe, Co or Ni has collinear spin, and any other has no spin, even if it's magnetic. A barrier is the distance from the Fermi level to the film's band edge, extrapolated to its outermost cations along the straight line of the electrostatic potential at its middle's atoms, whose slope is the field. In a polar (001) fluorite that line is fitted with a tail from each face, which falls to 31% a plane, so its field is the one that the middle would have without the faces' distortions. The effective screening length is ε₀ times the barrier's change on switching, over the displacement field's. A cubic electrode on a perovskite starts from one registry in both polarities, and otherwise each polarity has its own lowest interfaces. A change in their bonding can outweigh the imperfect screening, and reverse the sign. The barriers' changes on switching also miss our mark. Eight are a mean of 0.7 eV (130%) from measured ones, which is worse than guessing no change. SrRuO₃'s screening length on BaTiO₃ is 2.1 and 3.4 times two measured ones. An electrode twice as thick moved two stacks' changes by 0.05 eV (14 and 10%). Faces of nearly the same energy can have very different barriers, and the search can miss a lower one. Between HfO₂, Hf₀.₅Zr₀.₅O₂ and ZrO₂ on one electrode, beyond the usual shift between those films, 30% of the barriers differed by over 0.25 eV (14% of their mean), and the worst by 2.5 eV, which can reverse the change on switching. So such a difference may come from the face that was found, and not from the film or electrode."], "members": [{"member": "ending in PbO", "note": "It has doubts on the k-mesh and a band edge that may pin a lower method. ", "r²SCAN+rVV10": -0.029}, {"member": "ending in TiO₂", "note": "It has doubts on carriers that may spill into the film in r²SCAN+rVV10 and a barrier that electrons in the film probably pin.", "r²SCAN+rVV10": 0.009}]}, {"quantity": "the field along the polarisation, in MV/cm", "methods_and_checks": ["Each is a shorted, periodic stack at 0 K, relaxed in r²SCAN+rVV10 in VASP from one domain, with interfaces that the learned potential PET-MAD proposed. The other methods are single points on that structure. The electrodes are strained onto the film, by amounts and in cells that can differ between members. An alloy is one ordered arrangement. A stack with an electrode of pure Fe, Co or Ni has collinear spin, and any other has no spin, even if it's magnetic. A barrier is the distance from the Fermi level to the film's band edge, extrapolated to its outermost cations along the straight line of the electrostatic potential at its middle's atoms, whose slope is the field. In a polar (001) fluorite that line is fitted with a tail from each face, which falls to 31% a plane, so its field is the one that the middle would have without the faces' distortions. A cubic electrode on a perovskite starts from one registry in both polarities, and otherwise each polarity has its own lowest interfaces. A change in their bonding can outweigh the imperfect screening, and reverse the sign. The barriers' changes on switching also miss our mark. Eight are a mean of 0.7 eV (130%) from measured ones, which is worse than guessing no change. SrRuO₃'s screening length on BaTiO₃ is 2.1 and 3.4 times two measured ones. An electrode twice as thick moved two stacks' changes by 0.05 eV (14 and 10%). Faces of nearly the same energy can have very different barriers, and the search can miss a lower one. Between HfO₂, Hf₀.₅Zr₀.₅O₂ and ZrO₂ on one electrode, beyond the usual shift between those films, 30% of the barriers differed by over 0.25 eV (14% of their mean), and the worst by 2.5 eV, which can reverse the change on switching. So such a difference may come from the face that was found, and not from the film or electrode."], "members": [{"member": "ending in PbO", "note": "It has doubts on the k-mesh and a band edge that may pin a lower method. ", "r²SCAN+rVV10": 3.2, "PBEsol": 2.81, "LDA": 2.73, "RPBE": 2.82, "TASK": 3.32}, {"member": "ending in TiO₂", "note": "It has doubts on carriers that may spill into the film in r²SCAN+rVV10 and a barrier that electrons in the film probably pin.", "r²SCAN+rVV10": -0.89, "PBEsol": -0.62, "LDA": -0.56, "RPBE": -0.73, "TASK": -1.19}], "agreement": {"margin": 0.3, "all methods": {"on_each_member's_sign": {"agree": 2, "disagree": 0}, "on_each_pair's_order": {"agree": 1, "disagree": 0}}, "PBEsol against r²SCAN+rVV10": {"on_each_member's_sign": {"agree": 2, "disagree": 0}, "on_each_pair's_order": {"agree": 1, "disagree": 0}, "mean_difference": -0.06, "mean_absolute_difference_as_percent_of_the_mean_size": 16.1, "mean_absolute_difference_in_changes_between_members_as_percent_of_their_mean_size": 16.1}, "LDA against r²SCAN+rVV10": {"on_each_member's_sign": {"agree": 2, "disagree": 0}, "on_each_pair's_order": {"agree": 1, "disagree": 0}, "mean_difference": -0.07, "mean_absolute_difference_as_percent_of_the_mean_size": 19.6, "mean_absolute_difference_in_changes_between_members_as_percent_of_their_mean_size": 19.6}, "RPBE against r²SCAN+rVV10": {"on_each_member's_sign": {"agree": 2, "disagree": 0}, "on_each_pair's_order": {"agree": 1, "disagree": 0}, "mean_difference": -0.11, "mean_absolute_difference_as_percent_of_the_mean_size": 13.2, "mean_absolute_difference_in_changes_between_members_as_percent_of_their_mean_size": 13.2}, "TASK against r²SCAN+rVV10": {"on_each_member's_sign": {"agree": 2, "disagree": 0}, "on_each_pair's_order": {"agree": 1, "disagree": 0}, "mean_difference": -0.09, "mean_absolute_difference_as_percent_of_the_mean_size": 10.3, "mean_absolute_difference_in_changes_between_members_as_percent_of_their_mean_size": 10.3}}}]}